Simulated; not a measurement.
{"formula": "La2CuZn4Al3", "space_group": "P-4m2", "property": "optical response and colour of a metal", "method": {"name": "r²SCAN", "program": "dft", "known_error": "In our tests on 21 metals, its reflectance near 633 nm missed the measured one by 4 percentage points in the median, but by 19 to 28 in copper, TiN and AuAl₂, and in an earlier test by 38 in VN."}, "notes": ["The spectrum is that of independent particles, without local fields or spin–orbit coupling. The free electrons' damping isn't calculated, but taken as 0.1 eV. The transitions between bands are smeared by 0.1 eV, and their lifetimes, which would smooth peaks and dips, are left out.", "A reflectance is a flat surface's at normal incidence, and the colour is that of its mirror reflection in daylight. They and ε are means over polarisations. The film is free-standing and has that mean ε, and the sunlight is AM1.5G. The sphere is far smaller than the wavelength, and a value for a range is a mean over photon energy.", "r²SCAN misplaces the f levels of La, so the transitions from or to them are unreliable.", "The lowest plasmon is taken as the first energy at which ε₁ rises through zero with an ε₂ under 2, or under 5 if that zero is sharp. The strongest peak of energy loss can lie far higher. Over 8 eV ε₁ often grazes zero, so the plasmon can be many eV wide, and another zero could have counted. Its energy hasn't been tested against measurement."], "structure": {"cell": {"a": 4.334, "c": 10.421}, "sites": [["La", "2g", 0, 0.5, 0.2482], ["Cu", "1a", 0, 0, 0], ["Zn", "1c", 0.5, 0.5, 0.5], ["Zn", "1d", 0, 0, 0.5], ["Zn", "2g", 0, 0.5, 0.8753], ["Al", "1b", 0.5, 0.5, 0], ["Al", "2g", 0, 0.5, 0.6336]], "relaxed_in": "r²SCAN", "starting_structure": "a calculated one from the Alexandria database"}, "values": {"unscreened_plasma_energy_of_free_electrons_eV": 4.48, "least_unscreened_plasma_energy_over_polarisations_eV": 4.25, "polarisation_of_plasmon_and_onset": "none, as they are those of the mean ε", "lowest_plasmon_eV": 12.97, "interband_onset_eV": null, "reflectance_percent": {"450 nm": 54, "550 nm": 55, "633 nm": 55, "650 nm": 54}, "permittivity_at_633_nm": {"ε1": 0.15, "ε2": 22}, "interband_ε2": {"0.5 eV": 79, "0.75 eV": 36, "1 eV": 25, "1.25 eV": 22, "1.5 eV": 22, "2 eV": 21, "3 eV": 13, "5 eV": 8.8}, "colour_CIELAB": {"L*": 79, "a*": 0, "b*": 1, "C*": 1}, "sunlight_absorbed_by_an_opaque_piece_percent": 40, "daylight_through_a_10_nm_film_percent": 23, "width_of_hyperbolic_range_eV": 0.0, "absorption_of_a_small_sphere_in_water_um2_per_um3": {"400 to 700 nm": 16, "700 to 1350 nm": 6.2}, "mean_interband_ε2_from_800_to_2500_nm": 31}, "ground_state": {"method": "r²SCAN", "program": "dft", "energy_above_hull_meV_per_atom": 56, "magnetic_order": "none"}, "notes_on_the_results": {"notes": ["The free electrons' plasma energy is 4.48 eV (4.6 across c and 4.2 along c). The mean ε₁ first rises through zero at 1.78 eV, but with an ε₂ of 19 that is too damped to count as a plasmon. The lowest zero that is sharp, or has little loss, is the plasmon at 12.97 eV.", "The mean ε₂ of the transitions between bands is already over 1 at 0.3 eV, the lowest energy that is looked at, so no onset is given. A clear window, in which it stays under 1 just above the plasmon, is looked for only where the plasmon lies under 5 eV.", "At 633 nm, by axis, ε is 1.2 + 25i across c and −1.9 + 16i along c. Depending on the polarisation, it reflects 56% across c and 52% along c, a contrast of 4 points.", "The absorption of a small sphere of it in water has no strong, clear peak between 0.5 and 5 eV, but rises to 60 μm² per μm³ by 5 eV. The sphere's plasmon needs ε₁ near −3.5 and a small ε₂.", "From 2.73 eV to 3.10 eV, ε₁ is negative for one polarisation and positive for another, and that is the widest of several such stretches. But to count as hyperbolic it has to be larger in size than ε₂ in both, and no such range is 0.05 eV wide. Within that stretch it comes nearest at 3.00 eV, where ε is −4.9 + 12i across c and 0.83 + 14i along c."]}, "run_times": {"this_property": ["r²SCAN single point with independent-particle optics (10 atoms, 294 k-points, 147-point k-mesh for the optics, 132 bands, k·p interpolation between the k-points): 72 s on 4 vCPUs (AMD EPYC)."]}}